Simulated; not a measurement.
{"formula": "BaIn2Br6", "space_group": "R3", "property": "orbital make-up of the electronic states", "method": {"name": "r²SCAN+rVV10, with Löwdin's projections of the states", "program": "our DFT code", "known_error": "In our tests on 61 crystals, our DFT code and VASP agreed within 0.05 eV on a centre and 1 point on a share nine times in ten, but another choice of orbitals often changes a share by 10 to 60% of itself, and typically moves a centre by 0.1 eV, or by 0.3 for an early metal's d and 0.7 for a metal's p."}, "notes": ["Our DFT code projects the states on free atoms' orbitals, made orthogonal by Löwdin's method, and our own script averages over energy, so counts and shares are approximate.", "A shell's centre is the mean energy of the middle 80% of its filled states, over all its element's atoms, and its marks are the means around their 10% and 90% points. Its count includes its share of the bonds, so a formally empty shell has one too.", "Energies are from the valence-band top, and states are counted down to −17 eV. A shell may have gaps between its marks, so its centre is a mean and needn't be a level. Weight in a distant band can pull a mark far out, and the centre too.", "The shares of the highest filled and the lowest empty state are means over any states that are degenerate with them. Those within 0.3 eV can differ, since a flatter band nearby can outweigh that state.", "The rest of the states lies in shells that aren't named, such as most elements' outer s, or in no orbital, as between the atoms. Most metals' empty p shells aren't projected on, so their neighbours' counts and shares take in part of that weight.", "The empty d shell of Ba is projected on for the shares, and not for the counts.", "The d shell of Ba is wide enough to take in part of the neighbours' states, so its weight in the filled states can be too high.", "These states are calculated without spin–orbit coupling, which would split Ba 5p, Br 4p and In 5p.", "The remaining notes are on the crystal's structure and ground state.", "The gap of a halide in r²SCAN+rVV10 is typically 25 to 35% too narrow, by our tests."], "caution": "The crystal's structure or ground state is in some doubt; see the notes after the results.", "values": {"filled_shells": {"Ba 5p": {"electrons_per_atom": 6.0, "centre_eV": -12.56, "lower_mark_eV": -12.9, "upper_mark_eV": -12.5}, "In 5s": {"electrons_per_atom": 1.4, "centre_eV": -3.23, "lower_mark_eV": -7.8, "upper_mark_eV": -0.2}, "In 5p": {"electrons_per_atom": 1.2, "centre_eV": null, "lower_mark_eV": null, "upper_mark_eV": -1.9}, "Br 4p": {"electrons_per_atom": 5.5, "centre_eV": -2.11, "lower_mark_eV": -3.9, "upper_mark_eV": -1.0}}, "shares_within_0.3_eV_of_the_valence_band_top_percent": {"Br 4p": 54, "In 5s": 44, "In 5p": 1, "the rest": 1}, "shares_within_0.3_eV_of_the_conduction_band_bottom_percent": {"In 5s": 50, "Br 4p": 38, "Ba 5d": 1, "In 5p": 1, "the rest": 10}, "shares_of_the_highest_filled_state_percent": {"Br 4p": 56, "In 5s": 42, "In 5p": 1, "the rest": 1}, "shares_of_the_lowest_empty_state_percent": {"In 5s": 50, "Br 4p": 38, "the rest": 13}}, "structure": {"cell": {"a": 7.506, "c": 17.55}, "sites": [["Ba", "3a", 0, 0, 0], ["In", "3a", 0, 0, 0.2636], ["In", "3a", 0, 0, 0.5108], ["Br", "9b", 0.0039, 0.5701, 1.0163], ["Br", "9b", 0.1055, 0.3353, 0.8446]], "relaxed_in": "r²SCAN+rVV10", "starting_structure": "a calculated one from the Alexandria database"}, "ground_state": {"method": "r²SCAN+rVV10", "program": "our DFT code", "energy_above_hull_meV_per_atom": 21, "magnetic_order": "none"}, "notes_on_the_results": {"notes": ["Part of In 5p lies far down, among the s bands, which pull its lower mark down to −14.6 eV, and can pull its centre too, which comes out at −6.21 eV, so neither is given as a value.", "The highest energy at which Ba 5p holds most of the states is −12.51 eV, and the next band begins 6.60 eV above that.", "The remaining notes are on the crystal's structure and ground state.", "The crystal's relaxation moved far from the starting structure."]}, "run_times": {"this_property": ["Our DFT code, r²SCAN+rVV10 single point with density of states, 2 runs (9 atoms, 4×4×4 k-mesh, 9×9×9 k-mesh for the density of states): 34 to 43 s each on 16 vCPUs (Intel Xeon).", "Of these, the runs added for the analysis of the shells (methods run: r²SCAN+rVV10) used 9.1 vCPU-minutes.", "Of these, the runs added for the analysis of the band edges (methods run: r²SCAN+rVV10) used 11 vCPU-minutes.", "A calculation may also rest on runs that weren't added for it."]}}